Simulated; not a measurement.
{"formula": "La2AuSe", "space_group": "Cmcm", "property": "Mössbauer parameters", "of": {"nucleus": "197Au"}, "method": {"name": "r²SCAN+rVV10", "program": "dft", "known_error": "Those of linear gold(I) were 11 to 38% too small, and those of square-planar gold(III) up to 1.9 mm/s off, most of all where the measured one is near zero."}, "notes": ["Spin–orbit coupling is left out, which can move the gradients at and beside Au. In our tests it moved some heavy elements' by next to nothing, and Bi's in Bi₂Se₃ by over half.", "The line was fitted to shifts from −1.47 to +2.45 mm/s, so one outside that range may be further off."], "values": {"sites": {"Au": {"isomer_shift_mm_per_s": null, "quadrupole_splitting_mm_per_s": -3.51, "Vzz_1e21_V_per_m2": -30.3, "asymmetry": 0.75, "Vzz_axis": "along b (towards a neighbouring La)"}}}, "structure": {"cell": {"a": 4.112, "b": 24.3, "c": 4.486}, "sites": [["La", "4c", 0, 0.0659, 0.25], ["La", "4c", 0, 0.3146, 0.25], ["Au", "4c", 0, 0.456, 0.25], ["Se", "4c", 0, 0.1902, 0.25]], "relaxed_in": "r²SCAN+rVV10", "starting_structure": "a calculated one from the Alexandria database"}, "ground_state": {"method": "r²SCAN+rVV10", "program": "dft", "energy_above_hull_meV_per_atom": 39, "magnetic_order": "none"}, "notes_on_the_results": {"notes": ["The parameters are for atoms at rest. Velocities are for the γ ray of 77.3 keV. The splitting has the sign of eQVzz, for the ground level's tabulated quadrupole moment Q of +547 mb (Stone, IAEA, INDC(NDS)-0833, 2021).", "At Au the isomer shift comes out as +7.04 mm/s.", "By Löwdin's projections in the DFT code, Au's d orbitals hold 9.56 electrons, and dxy + dx²−y² − (dxz + dyz)/2 − dz² is −0.02, with z along the axis of Vzz. These counts move charge from anions to cations, so they compare only between sites with like neighbours, and to about 0.03 electron. A positive imbalance makes Vzz more positive, but uneven p orbitals, which aren't counted, often outweigh it.", "The isomer shift is against a source in Pt, from the density at the nucleus by a straight line that is fitted to the measured shifts of 12 sites. It misses those by nearly a fifth of their range, so the shift isn't given as a value."]}, "run_times": {"this_property": ["r²SCAN+rVV10 single point with electric field gradients (8 atoms, 1,760 k-points): 4.2 min on 4 vCPUs (Intel Xeon).", "r²SCAN+rVV10 single point with electric field gradients on a coarser k-mesh as a check (8 atoms, 880 k-points): 2.0 min on 4 vCPUs (Intel Xeon).", "r²SCAN+rVV10 single point (8 atoms, 480 k-points): 16 s on 16 vCPUs (AMD EPYC).", "Together these used 29 vCPU-minutes."]}}